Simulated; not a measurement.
{"material": "A free film of monoclinic (P2₁/c) Hf0.5Zr0.5O2 with (010) faces, 6 layers of cations thick, at its crystal's own lattice, with 1 × (O replaced by 2 Cl) on each face of the cell", "series": ["A free film of monoclinic (P2₁/c) Hf0.5Zr0.5O2 with (010) faces, 6 layers of cations thick, at its crystal's own lattice, with both faces ended alike. What changes is the ending.", "A free film of Hf0.5Zr0.5O2 with faces that come from the fluorite cube's {100}, 6 layers of cations thick, at its crystal's own lattice, with 1 × (O replaced by 2 Cl) on each face of the cell. What changes is the phase and its face.", "A free film of a compound in the phase monoclinic (P2₁/c) with (010) faces, 6 layers of cations thick, at its crystal's own lattice, with 1 × (O replaced by 2 Cl) on each face of the cell. What changes is the compound."], "method": "Plane-wave PAW DFT in VASP 6.6.1, with static nuclei and a 600 eV cutoff, on a neutral periodic film of Hf6Zr6O22Cl4 with 14 Å of vacuum and a dipole correction. It was cut from the crystal's r²SCAN+rVV10 structure (indexed on a cell of 5.107, 5.209 and 5.268 Å at 90.0°, 99.2° and 90.0°), with a face of 5.107 × 5.268 Å at 80.8°. Hf and Zr fill alternate planes, which cross the film. Energies are on a 2×2 k-mesh that is shifted off Γ. Levels are on a 2×2 one with Γ, which can miss a band's edge, and so are HSE06's energies, as differences from r²SCAN+rVV10's. One-shot HSE06 is HSE06's energy and levels on r²SCAN+rVV10's orbitals, without self-consistency. There is no vibrational energy, substrate or electrode. The learned potential PET-MAD, with an electrostatic term of ours, relaxed 944 arrangements of a face on 1 cut of the crystal, with the inside held, and then 47 whole films. It also relaxed 4 starts made from the forms that like films take at another thickness or strain, in a smaller cell or in a like compound, or from its own with Hf and Zr exchanged. This film comes from such a start. With steps from PET-MAD, r²SCAN+rVV10 relaxed 8 structures, and this is the lowest that keeps the phase. The others ended +1.54, +1.55, +1.56, +1.56, +1.58, +1.58 and +1.58 eV from it. No larger cell was searched, and no other phase unless this film or a like one fell into it. Every atom was free, with no symmetry. The other functionals' values are single points on that structure and on its crystal's. By our own marks, a film keeps its phase if at most a twentieth of its middle layers' bonds break, as few are new, and as vectors they lie within 0.42 Å of the crystal's on average. A bond that moves by over 1.2 Å counts as broken.", "known_errors": ["We have no measured energy for this sort of ending.", "The crystals' ionisation energies in HSE06, one-shot or self-consistent, against 9 from photoemission on oxides and GaN: 7% off on average (our mark is 10%), and 3 are too large in size; the changes between them are 71% off (mark 50%), and 24 of 27 go the right way. This missed our marks.", "A search with twice the effort, from another seed, found a lower form, by over 0.02 J/m², in 3 of 34 films with an ending or moved ions that keep their phase. The largest gain was 0.09 J/m², or 8% of their mean surface energy.", "The records give the forms so found, but a film with no such start may have missed as much.", "In PBEsol, Quantum ESPRESSO's energies for each area differ from VASP's by 1.1% on average, in 82 of our bare films.", "On average over the 306 of our bare Hf0.5Zr0.5O2 films that had both, one-shot HSE06 differs from self-consistent HSE06 by 0.2% in the energy for each area, +0.05 eV (+0.6%) in the ionisation energy and +0.13 eV (+2.4%) in the gap."], "thickness_at_the_crystal's_density_nm": 1.56, "r²SCAN+rVV10_phase": "Of the 50 bonds that its middle has as cut, it has broken 0, and it has made 0 new. As vectors they lie 0.03 Å from the crystal's. The coordination there is 6.8. So it keeps its phase.", "energies": {"about": "The film's energy over that of its crystal and the gases, for the area of its two faces, so it's their mean. The cell takes up 4 HCl and gives off 2 H2O, as free molecules at 0 K.", "surface_energy_J_per_m2": {"r²SCAN+rVV10": 0.784, "r²SCAN": 0.655, "PBEsol": 0.609, "LDA": 0.722, "one-shot HSE06": 0.541, "HSE06": 0.537, "spread_as_percent_of_the_main_value": 32}, "the_compound's_usual_phase": "monoclinic (P2₁/c)", "the_film's_energy_over_that_phase's_crystal_and_the_gases_meV_per_cation": {"r²SCAN+rVV10": 216.7, "r²SCAN": 181.1, "PBEsol": 168.3, "LDA": 199.5, "one-shot HSE06": 149.4, "HSE06": 148.4}, "coverage": "3.76 × (O replaced by 2 Cl) per nm²", "energy_of_the_change_from_the_bare_film_eV": {"for": "each (O replaced by 2 Cl)", "r²SCAN+rVV10": -1.498, "r²SCAN": -1.342, "PBEsol": -1.305, "LDA": -1.534, "one-shot HSE06": -1.351, "HSE06": -1.356, "methods_agree_on_the_sign": "yes"}}, "r²SCAN+rVV10_stress": {"about": "The film's stress beyond its crystal's, as the mean of its two faces. It's positive where a face would shrink, and x is along the cell's first axis.", "surface_stress_N_per_m": {"xx": -0.78, "yy": -0.55, "xy": -0.15}}, "levels_eV": {"the_top's_vacuum_over_the_bottom's": {"r²SCAN+rVV10": -0.07, "r²SCAN": -0.06, "PBEsol": -0.06, "LDA": -0.07, "HSE06": -0.08}, "about_the_edges": "Against the vacuum beside each face. The film's own edges are its last filled and first empty levels, wherever in the film they lie. The crystal's edges are those of the bulk, placed by the mean potential at the middle layers' cations, so they leave out surface states and confinement.", "the_film's_own_edges": {"r²SCAN+rVV10": {"top": {"ionisation_energy": 8.73, "electron_affinity": 4.37}, "bottom": {"ionisation_energy": 8.79, "electron_affinity": 4.44}, "gap": 4.36}, "one-shot HSE06": {"top": {"ionisation_energy": 9.43, "electron_affinity": 3.92}, "bottom": {"ionisation_energy": 9.49, "electron_affinity": 3.99}, "gap": 5.51}, "HSE06": {"top": {"ionisation_energy": 9.39, "electron_affinity": 4.01}, "bottom": {"ionisation_energy": 9.47, "electron_affinity": 4.09}, "gap": 5.38}}, "the_crystal's_edges": {"r²SCAN+rVV10": {"top": {"ionisation_energy": 8.77, "electron_affinity": 4.5}, "bottom": {"ionisation_energy": 8.83, "electron_affinity": 4.57}, "gap": 4.27}, "one-shot HSE06": {"top": {"ionisation_energy": 9.5, "electron_affinity": 4.05}, "bottom": {"ionisation_energy": 9.56, "electron_affinity": 4.12}, "gap": 5.45}, "HSE06": {"top": {"ionisation_energy": 9.49, "electron_affinity": 4.14}, "bottom": {"ionisation_energy": 9.57, "electron_affinity": 4.22}, "gap": 5.35}}, "change_in_the_crystal's_ionisation_energy_from_the_bare_film_as_the_faces'_mean": {"r²SCAN+rVV10": 0.64, "one-shot HSE06": 0.64, "HSE06": 0.62, "methods_agree_on_the_sign": "yes"}}, "r²SCAN+rVV10_structure": {"about": "Coordinations are Hoppe's effective ones, with their weighted bond lengths. An anion's charge is Bader's, with its hydrogens'. A face's anions are those down to 1.2 Å under its outer layer of cations.", "space_group_within_0.05_A": "P1", "its_cut_leaves_two_like_faces": true, "the_crystal": {"coordination": 6.7, "bond_A": 2.134, "bader_charge_e": 2.66, "anions": ["4 O on 3 cations at 2.09 Å, -1.31 e", "4 O on 4 cations at 2.20 Å, -1.36 e"]}, "layers_of_cations_from_the_top": {"coordination": [5.7, 6.7, 6.8, 6.8, 6.8, 5.7], "bond_A": [2.167, 2.133, 2.135, 2.135, 2.133, 2.168], "bader_charge_e": [2.58, 2.66, 2.66, 2.66, 2.66, 2.57]}, "each_face's_anions_and_any_foreign_ones_inside": {"top": ["1 Cl on 1 cation at 2.37 Å, -0.64 e", "1 Cl on 2 cations at 2.63 Å, -0.68 e", "3 O on 3 cations at 2.08 Å, -1.28 e"], "bottom": ["1 Cl on 1 cation at 2.34 Å, -0.63 e", "1 Cl on 2 cations at 2.62 Å, -0.67 e", "3 O on 3 cations at 2.08 Å, -1.27 e"]}, "cell_A": [[5.107, 0.0, 0.0], [0.842, 5.201, 0.0], [0.0, 0.0, 33.5]], "fractional_positions": {"Cl": "0.5674 0.3369 0.7905; 0.9681 0.7935 0.7304; 0.0308 0.2008 0.2676; 0.4176 0.6581 0.2095", "Zr": "0.6942 0.2365 0.7237; 0.2876 0.2891 0.6490; 0.7263 0.2074 0.5703; 0.2777 0.2915 0.4928; 0.7255 0.2079 0.4147; 0.2816 0.2970 0.3373", "O": "0.4655 0.5111 0.6923; 0.4943 0.0217 0.6897; 0.9525 0.3314 0.6827; 0.0772 0.6727 0.6321; 0.5555 0.9754 0.6163; 0.5619 0.4852 0.6149; 0.0788 0.1676 0.6008; 0.9284 0.8332 0.5524; 0.4469 0.5201 0.5400; 0.4472 0.0157 0.5368; 0.9222 0.3353 0.5227; 0.0726 0.6669 0.4748; 0.5541 0.9803 0.4620; 0.5526 0.4845 0.4589; 0.0769 0.1642 0.4453; 0.9279 0.8320 0.3965; 0.4390 0.5189 0.3841; 0.4464 0.0199 0.3825; 0.9200 0.3331 0.3659; 0.0417 0.6719 0.3148; 0.5091 0.9770 0.3090; 0.5334 0.4917 0.3065", "Hf": "0.7188 0.7028 0.6608; 0.2761 0.7928 0.5837; 0.7219 0.7086 0.5057; 0.2753 0.7928 0.4281; 0.7120 0.7104 0.3498; 0.3031 0.7677 0.2757"}}, "notes_on_the_results": {"doubts": ["It lies on another cut of the crystal than the one that breaks the fewest bonds, on which it ended higher or left its phase. Its cut leaves part of a rumpled layer on each face, so each of its layers here joins parts of two. Like films may lie on either cut, and a difference between them can be mainly due to that.", "The bare film that its change counts from lies on another cut of the crystal, so that change includes rearranging the film from one cut to the other."]}, "run_times": ["a crystal's r²SCAN+rVV10 relaxation in VASP, with steps from PET-MAD (12 atoms): 255 s on 16 vCPUs (AMD EPYC).", "a search of the faces with the learned potential PET-MAD, 5 runs (36 to 38 atoms): 128 to 451 s each on 16 vCPUs (AMD EPYC, Intel Xeon).", "a film's r²SCAN+rVV10 relaxation in VASP, with steps from PET-MAD, 9 runs (36 to 38 atoms): 516 to 1,009 s each on 16 vCPUs (AMD EPYC, Intel Xeon).", "relaxations with the learned potential PET-MAD, 6 runs (36 to 38 atoms): 14 to 29 s each on 8 vCPUs (AMD EPYC, Intel Xeon).", "a film's single points in VASP, in r²SCAN+rVV10, r²SCAN, PBEsol and the LDA, with Bader's charges by critic2, 2 runs (36 to 38 atoms): 613 to 719 s each on 16 vCPUs (AMD EPYC, Intel Xeon).", "a film's one-shot HSE06 single point in VASP, after one in r²SCAN+rVV10, 2 runs (36 to 38 atoms): 365 to 474 s each on 16 vCPUs (AMD EPYC).", "a film's HSE06 single point in VASP, after one in r²SCAN+rVV10, 2 runs (36 to 38 atoms): 1,974 to 2,228 s each on 32 vCPUs (AMD EPYC).", "a crystal's single points in VASP, in r²SCAN+rVV10, r²SCAN, PBEsol and the LDA, with Bader's charges by critic2 (12 atoms): 145 s on 8 vCPUs (Intel Xeon).", "a crystal's one-shot HSE06 single point in VASP, after one in r²SCAN+rVV10, 2 runs (12 atoms): 94 to 210 s each on 8 vCPUs (AMD EPYC, Intel Xeon).", "a crystal's HSE06 single point in VASP, after one in r²SCAN+rVV10 (12 atoms): 1,157 s on 16 vCPUs (AMD EPYC).", "a crystal's single points in VASP, in r²SCAN+rVV10, r²SCAN, PBEsol and the LDA, with Bader's charges by critic2 (12 atoms): 322 s on 16 vCPUs (AMD EPYC).", "a crystal's HSE06 single point in VASP, after one in r²SCAN+rVV10 (12 atoms): 929 s on 32 vCPUs (AMD EPYC).", "a molecule's r²SCAN+rVV10 relaxation in VASP, and its single points in the other functionals, 2 runs (2 to 3 atoms): 239 to 457 s each on 16 vCPUs (AMD EPYC)."]}